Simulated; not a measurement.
{"film": "amorphous In–Zn oxide (In:Zn = 1:2)", "defect": "one H in an oxygen vacancy", "method": "Plane-wave PAW DFT in VASP 6.6.1, with the potentials In_d, Ga_d_GW, Zn, O and H, at 450 eV, in a periodic amorphous cell of about 72 metal atoms, made self-consistent at the one k-point (¼, ¼, ¼). Each run begins with a rough one in PBEsol, which in a charged cell gives a BRMIX warning, as it starts from neutral atoms. Every run is a single point at a structure that r²SCAN relaxed in our DFT code, in a cell that a learned potential had quenched. A defect's structure is a minimum from a search about one site. It needn't be the lowest there, nor its charge the stable one. The cell has one defect for about 100 O, and a uniform background cancels any charge. Its O are matched to the perfect film's by the least movement, which also names any vacant site, and a distance from the defect is from the nearest of that site and its H. r²SCAN and LAK are meta-GGAs, and HSE06 is a screened hybrid. A quadrupole coupling, as NMR sees it, is C_Q = eQV_zz/h, where V_zz is the largest principal value in size of the electric field gradient at the nucleus, with the atoms at rest and no spin. η is that tensor's asymmetry, from 0 to 1, and near 1 the sign of C_Q means little. Q is 2.85783 for ²H, −25.58 for ¹⁷O, 772 for ¹¹⁵In, 107 for ⁷¹Ga and 122 for ⁶⁷Zn, in mb (Pyykkö, Mol. Phys. 116, 1328, 2018), the last good to 8%. The cores are frozen, so their polarisation is left out. The atoms described are any H, any hydroxyl's O, the nearest metal to any H on metal and, where electrons are trapped, the nearby metal or pair of metals whose spheres gain most s electrons in r²SCAN. Beside an H, those must also match the metals that hold the electrons in our DFT code. If that leaves no O or no metal, the most changed one is added, which is that within 4 Å whose 1s level the defect moves most, up or down. In, Ga and Zn count as bonded to O within 2.65, 2.35 and 2.5 Å, and to H within 2.45, 2.2 and 2.25, and H to O within 1.3.", "film's_making": "The film is modelled by 7 cubic, periodic and stoichiometric cells of 156 atoms, with no surface and no hydrogen of their own. A learned potential cooled each from a melt, at 10 K/ps from 1,900 to 700 K, at no pressure. 1 more of this film's cells was dropped for beginning to crystallise. r²SCAN relaxed the cells to zero pressure, though a cube keeps a shear stress of about 1 GPa, and aged them: it put a vacancy (neutral, and +2) or a proton at each O, or a hydride beside each metal atom, relaxed, undid that and relaxed again, and kept any form that was over 0.04 eV lower with no O–O or metal–metal bond. A wider search can still find lower ones. A sputtered or ALD film isn't made so, and its structure may differ.", "known_errors": "Against PySCF's r²SCAN with all electrons in 11 small molecules, the gradients at In, Ga and Zn were on average 10 to 12% too small with the usual potentials, and 2 to 4% with semicore ones, which free the next s and p shells. With either they were about 4% too small at O, and 3% too large at H. In four cells of amorphous InGaZnO₄, semicore potentials raised In's by 10%, Ga's by 9% and Zn's by 4%. No value here is corrected for that. In five defects' cells with the usual potentials, a cutoff of 600 eV or four k-points moved an element's in r²SCAN by under 1% on average. No larger cell was tried, and no second code has repeated a film.", "lab_check": "Against seven measured couplings of Zn, Ga and O in crystalline oxides and hydroxides, r²SCAN's median miss was 20%, which misses our bar of 15%, LAK's 20% and HSE06's 18%. r²SCAN's were 20 to 26% too small at three Ga, 43% at the one Zn, and up to 17% too large at three O. With semicore potentials, which we tried afterwards, its median miss was 18%. We found none at In or H, or in a film.", "series": "Quadrupole couplings: single H atoms in oxygen vacancies in amorphous In–Zn oxide (In:Zn = 1:2)", "cell": {"name": "cell 5, site 127, from a later search", "atoms_with_no_defect": "In24 Zn48 O84", "side_Å": 12.48, "film's_density_g/cm³": 6.17}, "charge": "−1", "hydrogen_is": "H on metal", "metals_about_the_vacant_site_in_the_perfect_film": "Zn4", "atoms_within_4_Å_of_the_defect_or_described_below,_by_their_numbers_in_this_cell,_xyz_in_Å": "the vacant site: -1.58 0.06 -0.50; H 155: 0.00 0.00 0.00; Zn 28: -2.64 0.74 -1.49; Zn 34: -2.40 -0.43 0.83; Zn 69: -0.20 1.62 -0.36; Zn 61: 1.44 -0.13 0.89; Zn 67: -1.41 -1.49 -1.46; O 151: 0.94 1.86 1.31; O 91: 0.46 -1.29 -2.14; O 107: 1.40 -2.15 0.95; Zn 66: 1.92 0.25 -1.99; O 97: -2.15 1.30 1.97; O 123: 0.78 1.88 -2.06; O 143: -1.48 3.09 -0.21; O 129: -2.81 -1.44 -2.86; O 95: 3.06 0.20 -0.37; O 110: -1.48 -2.03 1.83; O 102: -4.11 1.90 -0.99; O 94: -2.16 1.56 -3.26; In 14: 1.24 -2.99 -1.05; Zn 57: -0.49 2.40 2.47; O 93: -0.95 -3.36 -0.82; In 10: -3.34 2.81 1.03; O 106: -4.19 -1.21 1.67; O 90: 2.81 -0.24 2.44", "about_this_form": ["A wider search in r²SCAN has since found a lower form at this site and charge.", "In r²SCAN this form's highest filled level lies over the conduction edge or within 0.3 eV of it, so in a larger cell the band may take its electrons.", "Its H is bonded as at charge +1, and metals nearby trap the two further electrons. Except in Ga-rich films with no In, such forms nearly always lie over their site's form at +1 in HSE06, even with the Fermi level at the conduction edge."], "nuclei": [{"nucleus": "²H of atom 155", "is": "an H on metal", "neighbours_(and_how_many_O_each_metal_has)": "Zn at 1.67 Å (3 O), Zn at 1.70 Å (4 O); nearest O at 2.46 and 2.54 Å", "C_Q_MHz": {"r²SCAN": -0.042, "LAK": -0.043, "HSE06": -0.043}, "η": {"r²SCAN": 0.89, "LAK": 0.89, "HSE06": 0.9}}, {"nucleus": "¹⁷O of atom 151", "is": "the most changed O within 4 Å", "neighbours_(and_how_many_O_each_metal_has)": "Zn at 1.89 Å (4 O), Zn at 1.92 Å (4 O), Zn at 2.04 Å (3 O), Zn at 2.10 Å (4 O)", "from_the_defect_Å": 2.46, "in_the_perfect_film": "Zn at 1.94 Å (4 O), Zn at 1.96 Å (4 O), Zn at 1.99 Å (4 O), Zn at 2.01 Å (4 O)", "moved_from_there_Å": 0.35, "in_the_perfect_film_in_r²SCAN": {"C_Q_MHz": 2.08, "η": 0.86}, "C_Q_MHz": {"r²SCAN": -2.25, "LAK": -2.21, "HSE06": -2.38}, "η": {"r²SCAN": 0.43, "LAK": 0.32, "HSE06": 0.41}}, {"nucleus": "⁶⁷Zn of atom 69", "is": "the nearest metal to an H on metal", "neighbours": "O at 1.95, 1.98 and 2.04 Å; H at 1.67 Å; nearest metal Zn at 2.71 Å", "from_the_defect_Å": 1.67, "in_the_perfect_film": "O at 1.95, 1.96, 1.96 and 2.01 Å; nearest metal Zn at 2.86 Å", "moved_from_there_Å": 0.26, "in_the_perfect_film_in_r²SCAN": {"C_Q_MHz": 7.1, "η": 0.47}, "C_Q_MHz": {"r²SCAN": 21.5, "LAK": 22.1, "HSE06": 22.0}, "η": {"r²SCAN": 0.69, "LAK": 0.71, "HSE06": 0.75}}, {"nucleus": "⁶⁷Zn of atom 28", "is": "a metal with a share of the trapped electrons", "neighbours": "O at 1.93 and 2.00 Å; nearest metal Zn at 2.55 Å", "from_the_defect_Å": 1.6, "in_the_perfect_film": "O at 1.90, 1.97, 1.99 and 2.05 Å; nearest metal Zn at 2.84 Å", "moved_from_there_Å": 0.39, "s_electrons_gained_in_r²SCAN": 0.09, "in_the_perfect_film_in_r²SCAN": {"C_Q_MHz": 26.2, "η": 0.42}, "C_Q_MHz": {"r²SCAN": 36.7, "LAK": 38.0, "HSE06": 38.0}, "η": {"r²SCAN": 0.31, "LAK": 0.34, "HSE06": 0.35}}, {"nucleus": "⁶⁷Zn of atom 34", "is": "a metal with a share of the trapped electrons", "neighbours": "O at 2.09, 2.10 and 2.12 Å; nearest metal Zn at 2.61 Å", "from_the_defect_Å": 1.65, "in_the_perfect_film": "O at 1.92, 1.99, 2.04 and 2.04 Å; nearest metal In at 2.82 Å", "moved_from_there_Å": 0.36, "s_electrons_gained_in_r²SCAN": 0.05, "in_the_perfect_film_in_r²SCAN": {"C_Q_MHz": 19.5, "η": 0.7}, "C_Q_MHz": {"r²SCAN": -9.3, "LAK": -10.6, "HSE06": -10.8}, "η": {"r²SCAN": 0.98, "LAK": 0.89, "HSE06": 0.89}}], "other_atoms_within_4_Å": {"columns": "the atom (and its neighbours), its distance from the defect in Å, C_Q in MHz in the perfect film in r²SCAN, the same here in r²SCAN, LAK and HSE06, and η here in r²SCAN", "rows": ["Zn 61 (4 O and 1 H, was 4 O) 1.70 -24.0 20.3 21.1 21.0 0.31", "Zn 67 (3 O, was 4 O) 1.83 16.7 -17.0 -17.1 -17.2 0.24", "O 91 (InZn3) 2.54 2.05 2.09 1.97 2.17 0.38", "O 107 (In3Zn) 2.74 -1.96 -2.20 -2.13 -2.36 0.39", "Zn 66 (4 O) 2.77 16.1 15.6 16.0 16.1 0.70", "O 97 (In2Zn2) 2.83 2.62 2.59 2.49 2.66 0.56", "O 123 (In2Zn2) 2.90 -1.72 -1.66 -1.54 -1.77 0.72", "O 143 (InZn3) 3.04 -1.87 1.79 1.70 1.86 0.60", "O 129 (In3Zn, was In2Zn2) 3.05 -1.57 -1.09 -1.05 -1.14 0.95", "O 95 (InZn3) 3.09 3.58 3.59 3.37 3.73 0.55", "O 110 (In2Zn2) 3.11 -2.18 -2.08 -1.94 -2.20 0.38", "O 102 (InZn3) 3.16 -1.28 -1.64 -1.53 -1.59 0.80", "O 94 (In2Zn, was In3Zn) 3.19 -1.92 2.78 2.57 2.96 0.78", "In 14 (6 O) 3.40 -54 -62 -61 -66 0.35", "Zn 57 (4 O) 3.48 17.4 17.4 17.8 17.9 0.97", "O 93 (InZn3) 3.50 -1.49 1.48 1.36 1.54 0.82", "In 10 (6 O) 3.60 234 -267 -264 -283 0.76", "O 106 (InZn3) 3.62 3.23 2.96 2.74 3.15 0.81", "O 90 (In2Zn2) 3.72 -1.64 -1.39 -1.31 -1.46 0.32"]}, "run_times": ["r²SCAN ground state, with core levels and field gradients, in VASP, 2 runs (156 atoms): 545 to 573 s each on 16 vCPUs (AMD EPYC, Intel Xeon).", "LAK ground state, with core levels and field gradients, in VASP (156 atoms): 920 s on 16 vCPUs (AMD EPYC).", "HSE06 ground state, with core levels and field gradients, in VASP (156 atoms): 2,407 s on 16 vCPUs (AMD EPYC)."]}